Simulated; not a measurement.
{"formula": "AuRh(SO4)2", "space_group": "C2/m", "property": "lattice thermal conductivity", "of": {"temperature_K": 300}, "method": {"name": "harmonic phonons by finite displacements in r²SCAN", "program": "Our DFT code for the forces and phonopy 4.13 for the interpolation, with our own scripts for the force constants and sums", "known_error": "In our tests of r²SCAN, 11 of 136 crystals with a measured structure had an imaginary mode, and in 7 crystals whose lowest mode was at 20i to 73i cm⁻¹, VASP's lay within 9 cm⁻¹ of it."}, "notes": ["The values leave out spin–orbit coupling.", "The remaining notes are on the crystal's structure and ground state.", "In our tests on compounds of Rh, Ir, Pd, Pt or Au with oxygen or a halogen, the gap in r²SCAN was typically 30 to 50% narrower than HSE06's, which may itself be too wide.", "With spin–orbit coupling a gap in r²SCAN is usually too narrow, so it needn't be nearer the real one than the gap without."], "caution": "Some of these results are doubtful; see the notes after them.", "structure": {"cell": {"a": 8.079, "b": 5.206, "c": 8.03, "beta": 98.53}, "sites": [["Au", "2a", 0, 0, 0], ["Rh", "2c", 0, 0, 0.5], ["S", "4i", 0.3324, 0, 0.3069], ["O", "4i", 0.2349, 0, 0.1384], ["O", "4i", 0.2383, 0, 0.4507], ["O", "8j", 0.0578, 0.268, 0.6831]], "relaxed_in": "r²SCAN", "starting_structure": "a calculated one from the Alexandria database"}, "values": {"conductivity_W_per_m_K": null}, "ground_state": {"method": "r²SCAN", "program": "our DFT code", "energy_above_hull_meV_per_atom": 67, "magnetic_order": "none"}, "notes_on_the_results": {"notes": ["No conductivity was calculated, since the Boltzmann equation needs every phonon to be real.", "There are imaginary modes at 6 of the 6 wavevectors that were calculated. The lowest calculated mode is 110i cm⁻¹ at Γ. It has 100% of its kinetic energy on O. O moves furthest. So the crystal would distort at 0 K, unless zero-point motion prevents it. Heat can make such a structure stable, which harmonic phonons can't show."]}, "run_times": {"this_property": ["Our DFT code, r²SCAN single point, 27 runs (12 atoms, 144 k-points): 16 to 36 s each on 4 vCPUs (AMD EPYC), summing to 11 min.", "Our DFT code, r²SCAN single point, 74 runs (24 atoms, 72 k-points): 12 to 25 s each on 16 vCPUs, summing to 21 min.", "Our DFT code, r²SCAN DFPT permittivity and Born charges with their ground state (12 atoms, 147 k-points, further k-points of its own for the field's response): 44 s on 16 vCPUs (AMD EPYC).", "phonopy, phonon spectrum and thermal properties from given force constants (12 atoms): 4 s on 4 vCPUs (AMD EPYC).", "phonopy, phonon density of states from given force constants (12 atoms): 3 s on 4 vCPUs (AMD EPYC).", "Together these used 6.5 vCPU-hours."]}}